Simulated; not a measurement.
{"formula": "C14H13NO3S", "space_group": "P-1", "property": "band gap under pressure", "method": {"name": "r²SCAN+rVV10, from cells of slightly less and more volume with the shape and atoms relaxed, at 0 K", "program": "dft", "known_error": "In our tests of r²SCAN on nine mostly stiff crystals without moments, the gap's dE/d ln V was on average 1.0 eV from the measured one and its dE/dP 7 meV per GPa, though a soft crystal's error per GPa can be many times that."}, "notes": ["The remaining notes are on the crystal's structure and ground state.", "In a crystal of molecules, the gap in r²SCAN+rVV10 was typically 35 to 45% narrower than by G₀W₀ in our tests."], "caution": "Some of these results are doubtful; see the notes after them.", "structure": {"cell": {"a": 7.843, "b": 8.469, "c": 9.973, "alpha": 88.23, "beta": 66.68, "gamma": 84.33}, "sites": [["C", "2i", 0.0448, 0.0526, 0.3279], ["C", "2i", 0.0707, 0.2062, 0.3558], ["C", "2i", 0.0791, 0.6793, 0.5816], ["C", "2i", 0.1362, 0.9865, 0.6361], ["C", "2i", 0.12, 0.8101, 0.9983], ["C", "2i", 0.1756, 0.6711, 0.074], ["C", "2i", 0.2586, 0.72, 0.5457], ["C", "2i", 0.2423, 0.5181, 0.9951], ["C", "2i", 0.2396, 0.5034, 0.8565], ["C", "2i", 0.2868, 0.8734, 0.5737], ["C", "2i", 0.312, 0.3846, 0.0539], ["C", "2i", 0.3009, 0.3632, 0.7773], ["C", "2i", 0.3696, 0.2333, 0.8362], ["C", "2i", 0.3755, 0.2433, 0.9728], ["H", "2i", 0.0095, 0.7847, 0.9637], ["H", "2i", 0.0571, 0.559, 0.563], ["H", "2i", 0.0713, 0.9112, 0.0728], ["H", "2i", 0.1573, 0.1066, 0.6566], ["H", "2i", 0.1624, 0.9641, 0.2814], ["H", "2i", 0.1883, 0.6047, 0.81], ["H", "2i", 0.2394, 0.8392, 0.9004], ["H", "2i", 0.296, 0.3555, 0.6706], ["H", "2i", 0.2675, 0.5138, 0.2336], ["H", "2i", 0.3758, 0.6315, 0.498], ["H", "2i", 0.4275, 0.9024, 0.5485], ["H", "2i", 0.4214, 0.1228, 0.7755], ["H", "2i", 0.4324, 0.1426, 0.0163], ["O", "2i", 0.1677, 0.6888, 0.199], ["O", "2i", 0.3023, 0.3421, 0.435], ["O", "2i", 0.4291, 0.1277, 0.247], ["N", "2i", 0.3227, 0.4021, 0.1892], ["S", "2i", 0.2971, 0.2622, 0.3115]], "relaxed_in": "r²SCAN+rVV10", "starting_structure": "a measured one from the Crystallography Open Database"}, "values": {"gap_slope_with_pressure_meV_per_GPa": null, "gap_slope_with_log_volume_eV": null, "least_direct_gap_slope_with_log_volume_eV": null, "hydrostatic_bulk_modulus_GPa": null}, "ground_state": {"method": "r²SCAN+rVV10", "program": "dft", "energy_above_hull_meV_per_atom": 215, "band_gap_eV": 2.89, "magnetic_order": "none"}, "notes_on_the_results": {"notes": ["Under pressure the cell's shape doesn't follow smoothly, so the numbers that follow may be far off, and don't count as results. With 2% less and more volume (steps of 0.02 in ln V), and the shape and atoms relaxed, the pressure changes by +0.27 and −0.20 GPa, which is a bulk modulus of 11.6 GPa. Each 1% of volume changes a by 0.31%, b by 0.33% and c by 0.21%, and the angles too. The r²SCAN+rVV10 gap changes by −16 meV when squeezed and by +16 meV when stretched, so dE/d ln V is 0.80 eV and dE/dP is −68.9 meV per GPa. The least direct gap changes by −29 meV when squeezed and by +27 meV when stretched, so its dE/d ln V is 1.39 eV and its dE/dP is −120.4 meV per GPa.", "The remaining notes are on the crystal's structure and ground state.", "Its volume ends 6% smaller than in the measured structure from which it began. The calculation leaves out thermal and zero-point expansion."]}, "run_times": {"this_property": ["r²SCAN+rVV10 relaxation in a fixed cell, 11 runs (64 atoms, 72 k-points): from 52 s (1 step) to 4.0 min (11 steps) on 16 vCPUs (Intel Xeon), summing to 26 min.", "r²SCAN+rVV10 single point with band energies, 3 runs (64 atoms, bands at 63 k-points): from 24 s (3×3×3 k-mesh) to 40 s (18 k-points) on 16 vCPUs (Intel Xeon), summing to 94 s.", "Together these used 7.3 vCPU-hours."]}}